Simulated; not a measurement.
{"formula": "ZnSc6S4", "space_group": "Cmcm", "property": "Bader charges", "method": {"name": "r²SCAN, with Bader's analysis of the density", "program": "our DFT code", "known_error": "In our tests on over 100 crystals, our DFT code's and VASP's mean charges of an element differed by 0.01 e in the median, and by about 0.3 e at most, in perchlorates, where our DFT code's match a calculation with all the electrons."}, "notes": ["Sites are numbered by element in the order of the structure's list, and are given only where an element's atoms differ by 0.05 e or more.", "A Bader charge is not an oxidation state: in a salt it's usually smaller, and in an alloy it also counts how the atoms share the space.", "Our own script averages the atoms' charges, and gives any maximum of the density on a bond between two like atoms of a non-metal or metalloid to those atoms.", "Electrons between the atoms, as in an electride, count as an atom's unless the density has a maximum there."], "structure": {"cell": {"a": 3.66, "b": 12.106, "c": 18.699}, "sites": [["Zn", "4c", 0, 0.1651, 0.25], ["Sc", "4a", 0, 0, 0], ["Sc", "4c", 0, 0.8392, 0.25], ["Sc", "8f", 0, 0.2735, 0.0872], ["Sc", "8f", 0, 0.4543, 0.6634], ["S", "8f", 0, 0.0892, 0.6234], ["S", "8f", 0, 0.3612, 0.5407]], "relaxed_in": "r²SCAN", "starting_structure": "a calculated one from the Alexandria database"}, "values": {"mean_charges_e": {"Zn": -2.11, "Sc": 1.46, "S": -1.66}, "charges_of_unlike_sites_e": {"Sc1": 1.64, "Sc2": 1.36, "Sc3": 1.58, "Sc4": 1.3, "S1": -1.7, "S2": -1.62}, "mean_basin_volumes_Å3": {"Zn": 33.5, "Sc": 12.6, "S": 24.5}}, "ground_state": {"method": "r²SCAN", "program": "our DFT code", "energy_above_hull_meV_per_atom": 0, "magnetic_order": "none"}, "run_times": {"this_property": ["Our DFT code, r²SCAN single point with Bader charges (22 atoms, 216 k-points): 23 s on 16 vCPUs (AMD EPYC)."]}}